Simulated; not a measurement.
{"formula": "ScTiAu4Al2", "space_group": "P4/mmm", "property": "Bader charges", "method": {"name": "r²SCAN, with Bader's analysis of the density", "program": "our DFT code", "known_error": "In our tests on over 100 crystals, our DFT code's and VASP's mean charges of an element differed by 0.01 e in the median, and by about 0.3 e at most, in perchlorates, where our DFT code's match a calculation with all the electrons."}, "notes": ["Sites are numbered by element in the order of the structure's list, and are given only where an element's atoms differ by 0.05 e or more.", "A Bader charge is not an oxidation state: in a salt it's usually smaller, and in an alloy it also counts how the atoms share the space.", "Our own script averages the atoms' charges, and gives any maximum of the density on a bond between two like atoms of a non-metal or metalloid to those atoms.", "Electrons between the atoms, as in an electride, count as an atom's unless the density has a maximum there.", "The values leave out spin–orbit coupling."], "values": {"mean_charges_e": {"Sc": 1.64, "Ti": 1.54, "Au": -1.55, "Al": 1.51}, "charges_of_unlike_sites_e": {"Al1": 1.63, "Al2": 1.39}, "mean_basin_volumes_Å3": {"Sc": 10.2, "Ti": 10.0, "Au": 24.4, "Al": 9.0}}, "structure": {"cell": {"a": 4.57, "c": 6.512}, "sites": [["Sc", "1a", 0, 0, 0], ["Ti", "1d", 0.5, 0.5, 0.5], ["Au", "4i", 0, 0.5, 0.2595], ["Al", "1b", 0, 0, 0.5], ["Al", "1c", 0.5, 0.5, 0]], "relaxed_in": "r²SCAN", "starting_structure": "a calculated one from the Open Quantum Materials Database"}, "ground_state": {"method": "r²SCAN", "program": "our DFT code", "energy_above_hull_meV_per_atom": 41, "magnetic_order": "none"}, "run_times": {"this_property": ["Our DFT code, r²SCAN single point with Bader charges (8 atoms, 640 k-points): 29 s on 4 vCPUs (Intel Xeon)."]}}